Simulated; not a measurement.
{"formula": "YMgAgAu", "space_group": "F-43m", "property": "optical response and colour of a metal", "method": {"name": "r²SCAN", "program": "dft", "known_error": "In our tests on 21 metals, its reflectance near 633 nm missed the measured one by 4 percentage points in the median, but by 19 to 28 in copper, TiN and AuAl₂, and in an earlier test by 38 in VN."}, "notes": ["The spectrum is that of independent particles, without local fields or spin–orbit coupling. The free electrons' damping isn't calculated, but taken as 0.1 eV. The transitions between bands are smeared by 0.1 eV, and their lifetimes, which would smooth peaks and dips, are left out.", "A reflectance is a flat surface's at normal incidence, and the colour is that of its mirror reflection in daylight. They and ε are means over polarisations. The film is free-standing and has that mean ε, and the sunlight is AM1.5G. The sphere is far smaller than the wavelength, and a value for a range is a mean over photon energy. The dip is the lowest clear local minimum from 390 to 750 nm, and its place is only rough.", "r²SCAN puts the filled d bands of Ag and Au too high, so any transitions from them begin too low, in a true metal by some tenths of an eV.", "The lowest plasmon is taken as the first energy at which ε₁ rises through zero with an ε₂ under 2, or under 5 if that zero is sharp. The strongest peak of energy loss can lie far higher. Over 8 eV ε₁ often grazes zero, so the plasmon can be many eV wide, and another zero could have counted. Its energy hasn't been tested against measurement."], "structure": {"cell": {"a": 6.919}, "sites": [["Y", "4a", 0, 0, 0], ["Mg", "4b", 0.5, 0.5, 0.5], ["Ag", "4c", 0.25, 0.25, 0.25], ["Au", "4d", 0.75, 0.75, 0.75]], "relaxed_in": "r²SCAN", "starting_structure": "a calculated one from the Alexandria database"}, "values": {"unscreened_plasma_energy_of_free_electrons_eV": 5.75, "lowest_plasmon_eV": 11.54, "interband_onset_eV": null, "reflectance_percent": {"450 nm": 33, "550 nm": 54, "633 nm": 74, "650 nm": 75}, "permittivity_at_633_nm": {"ε1": -8.6, "ε2": 5.1}, "dip_in_reflectance": {"wavelength_nm": 480, "reflectance_percent": 29}, "interband_ε2": {"0.5 eV": 84, "0.75 eV": 45, "1 eV": 21, "1.25 eV": 11, "1.5 eV": 8.0, "2 eV": 4.5, "3 eV": 8.0, "5 eV": 7.2}, "plasmonic_quality_−ε1/ε2_at_633_nm": 1.7, "colour_CIELAB": {"L*": 79, "a*": 11, "b*": 25, "C*": 28}, "sunlight_absorbed_by_an_opaque_piece_percent": 30, "daylight_through_a_10_nm_film_percent": 59, "absorption_of_a_small_sphere_in_water_um2_per_um3": {"400 to 700 nm": 34, "700 to 1350 nm": 3.6}, "mean_interband_ε2_from_800_to_2500_nm": 29}, "ground_state": {"method": "r²SCAN", "program": "dft", "energy_above_hull_meV_per_atom": 19, "magnetic_order": "none"}, "notes_on_the_results": {"notes": ["The mean ε₁ first rises through zero at 2.54 eV, but with an ε₂ of 5.0 that is too damped to count as a plasmon. With such a loss a zero counts only if its width is under a fifth of its energy, and this one's width is 0.85 eV. The lowest zero that is sharp, or has little loss, is the plasmon at 11.54 eV.", "Up to 8 eV, the mean ε₂ of the transitions between bands has local peaks of 8.7 at 3.2 eV and 7.3 at 5.1 eV. It is already over 1 at 0.3 eV, the lowest energy that is looked at, so no onset is given. A clear window, in which it stays under 1 just above the plasmon, is looked for only where the plasmon lies under 5 eV.", "Between 0.5 and 5 eV, a small sphere of it in water absorbs with its most prominent peak at 2.30 eV, where its cross-section for each volume is 57 μm² per μm³ and ε is −3.1 + 4.3i. The sphere's plasmon needs ε₁ near −3.5 and a small ε₂."]}, "run_times": {"this_property": ["r²SCAN single point with independent-particle optics (4 atoms, 9×9×9 k-mesh, 61 bands, k·p interpolation between the k-points): 24 s on 4 vCPUs (AMD EPYC)."]}}